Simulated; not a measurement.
{"series": "The residual resistivity of metals with Nb on sites of the host, about 25 for each 100 of all the crystal's sites", "what_changes": "the host", "about": "These values are gathered from the members' own records, and the series may have further members that aren't given here. A pair of members is compared in the methods that have both. The methods disagree on it if two put it in opposite orders, each by more than any stated margin, and it's otherwise too close to tell if one is within that margin. Signs are counted likewise. A percentage is null where the mean size is within the margin. Agreement between methods doesn't show that they're right.", "quantities": [{"quantity": "the residual resistivity, in µΩ·cm", "methods_and_checks": ["The Kubo–Greenwood formula on plane-wave DFT in VASP, with our own extrapolation from an added scattering rate η to none, in three random supercells of about 200 sites, with their atoms at rest after relaxations by a learned potential and then PBEsol. The cells' scatter leaves a value unsure by several per cent or more, in all the methods alike, so close members' order is unsure. We didn't calculate whether a crystal would hold so much disorder. We compared about 680 of our results with about 3 defects for each 100 sites, in PBEsol, with the dilute limit by another method and program, which they needn't match exactly. In hosts with ample carriers, about 530 defects with no spin gave a median of 0.99 times that limit, with four fifths between 0.78 and 1.22 times, and all between 0.3 and 2.5. Another 70 weak scatterers, whose limit is under 5 µΩ·cm, gave 0.8 to 2.3 times, and 34 that were run with spin 0.2 to 1.9. In semimetals and other hosts with few carriers, 46 gave 0.1 to 3.3 times. That leaves out the cases that we call unresolved and ten whose guests lay in another place, and no larger amount was compared. The functionals share these errors, so their spread is no bound on them. This method narrowly passed its lab check on crystals. r²SCAN (or PBEsol, for three with moments) was off by a factor of 1.32 on average, where our limit for passing is 1.35, against the measured residual resistivities of 21 crystals with 2 to 26% of vacancies or solutes. It gave 0.6 to 1.3 times the measured value, but 3.5 times for one nitride whose perfect crystal is unstable. It put in the right order all ten pairs that differ only in amount, and whose measured values differ by over 20%. None had interstitials or exchanged atoms, and none was of NiAl, TiN, Ru, Mo, Rh or Ir."], "members": [{"member": "Mo (bcc), with 25.0 for each 100 of all its sites", "note": "In r²SCAN a higher range of η moves the value by over 20%.", "r²SCAN": 5.0, "PBEsol": 4.7, "LDA": 4.6}, {"member": "Ta (bcc), with 25.0 for each 100 of all its sites", "note": "Spin–orbit coupling, which these values lack, raised the resistivity of a lone defect of their sort by 37% in our other runs.", "r²SCAN": 2.9, "PBEsol": 2.5, "LDA": 2.3}, {"member": "W (bcc), with 25.0 for each 100 of all its sites", "note": "Spin–orbit coupling, which these values lack, raised the resistivity of a lone defect of their sort by 45% in our other runs.", "r²SCAN": 5.8, "PBEsol": 5.3, "LDA": 5.1}], "agreement": {"margin": 2.0, "all methods": {"on_each_member's_sign": {"agree": 3, "disagree": 0}, "on_each_pair's_order": {"agree": 2, "disagree": 0, "too_close_to_tell": 1}}, "PBEsol against r²SCAN": {"on_each_member's_sign": {"agree": 3, "disagree": 0}, "on_each_pair's_order": {"agree": 2, "disagree": 0, "too_close_to_tell": 1}, "mean_difference": -0.4, "mean_absolute_difference_as_percent_of_the_mean_size": 8.8, "mean_absolute_difference_in_changes_between_members_as_percent_of_their_mean_size": null}, "LDA against r²SCAN": {"on_each_member's_sign": {"agree": 3, "disagree": 0}, "on_each_pair's_order": {"agree": 2, "disagree": 0, "too_close_to_tell": 1}, "mean_difference": -0.567, "mean_absolute_difference_as_percent_of_the_mean_size": 12.4, "mean_absolute_difference_in_changes_between_members_as_percent_of_their_mean_size": null}}}]}